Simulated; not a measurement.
{"material": "P4/mbm Hf₃Si₂(100) on Pnma PtSi(011)", "family": "joints between two conductors", "design": {"substrate": "PtSi", "film": "Hf3Si2", "fit": 1}, "method": "One abrupt interface between two stoichiometric slabs in vacuum, at 0 K, with the film strained to the substrate. Indices are on the axes of each space group's standard setting. Each crystal was relaxed beforehand in r²SCAN+rVV10 in VASP. The learned potential PET-MAD ranked its faces and endings, and with D3 chose the arrangement, and but for magnetic metals and some other magnets set the film's thinning and inner displacements and each slab's far face, which DFT holds as they are. r²SCAN+rVV10 in our DFT code (PAW, 480 eV, dipole correction) relaxed up to 6 Å on each side of the interface, and the same atoms of each slab alone, for up to three pairs of endings. The values are those of the pair with the highest work of separation less the cost of its two cuts, which is the potential's less what the bare slabs gain in DFT.", "check_against_measurements": {"summary": "The works were compared with published values for 30 pairs. The 6 pairs of solid elements, whose values rest on estimated surface energies, were 0.27 J/m² off (root mean square), but the 24 of a metal on a carbide, nitride or boride, mostly measured as liquid drops and then raised by 28% (the median by which the solid metals' calculated surface energies exceed their liquids' measured surface tensions), were 1.3 J/m² too high on average, and their differences hardly beat predicting none (1.15 against 1.26 J/m²). The work functions of 41 faces, nearly all of elements, were 0.31 eV off, and 0.11 eV too low on average. Works between other compounds, and the distance, are unchecked. About a fifth of the library was added after this comparison: most of its magnets, ordered alloys and semimetals, every crystal of over 24 atoms, and those with Pr, Nd or a noble gas.", "properties": {"work of separation": {"bar": "missed, with an error in a change of 1.18 J/m², against a bar of 0.45 and 1.44 for predicting no change", "least_change_taken_as_resolved": "1.45 J/m²"}, "contact potential": {"bar": "missed, with an error in a change of 0.41 eV, against a bar of 0.30 and 0.82 for predicting no change", "least_change_taken_as_resolved": "0.45 eV"}}}, "warnings": ["Nothing tests how far the two crystals would react in time, or whether this interface could be grown. Other faces, endings or oxygen contents can give very different values."], "caution": "Some of these results are doubtful; see the notes after them.", "substrate": {"formula": "PtSi", "space_group": "Pnma", "lattice_lengths_A": [5.611, 3.606, 5.932], "face": "(011)", "cells_in_the_ending": 1, "outer_planes_before_relaxing": "Si₂, Pt₂ at 0.9 Å, Pt₂ at 1.2 Å, Si₂ at 2.1 Å", "on_the_relaxed_bare_face": "each element's outermost atom lies at a depth of 0.0 Å for Si and 1.0 Å for Pt", "bare_work_function_eV": 5.03}, "film": {"formula": "Hf3Si2", "space_group": "P4/mbm", "lattice_lengths_A": [6.986, 6.986, 3.644], "face": "(100)", "cells_in_the_ending": 1, "outer_planes_before_relaxing": "Hf, Si at 0.9 Å, Hf at 1.2 Å, Hf at 2.3 Å", "on_the_relaxed_bare_face": "each element's outermost atom lies at a depth of 0.0 Å for Hf and 0.8 Å for Si", "note": "The lattice lengths are the unstrained crystal's, and the bare levels the strained film's.", "bare_work_function_eV": 3.38}, "fit": "3 cells of Hf₃Si₂(100) on 2 of PtSi(011), with [010] along [01-1], in 77.9 Å² and 124 atoms; the film is strained by +2.6% and −0.6% in the plane and −0.5% along its normal", "values": {"work_of_separation_J_per_m2": 3.51, "shortest_distance_across_A": 2.35, "contact_potential_eV": -1.65}, "standard_errors": {}, "definitions": {"work_of_separation_J_per_m2": "The energy to part the interface into two relaxed slabs, with the film still strained.", "shortest_distance_across_A": "The shortest distance between an atom of the substrate and one of the film.", "contact_potential_eV": "The film's work function less the substrate's, on the bare faces that join."}, "search": ["the learned potential PET-MAD, with D3's dispersion, relaxed 48 placings of 3 pairs of endings, and has a work of separation of 3.71 J/m² for this one", "PtSi ends, before relaxing and in one cell of its face, in Si₂, Pt₂ at 0.9 Å, Pt₂ at 1.2 Å, Si₂ at 2.1 Å", "Hf₃Si₂ ends, before relaxing and in one cell of its face, in Hf, Si at 0.9 Å, Hf at 1.2 Å, Hf at 2.3 Å"], "other_endings": ["in the same DFT with Hf₃Si₂ ending in Hf, Si at 0.3 Å, Hf at 1.2 Å, Si at 2.1 Å, which ranks 0.77 J/m² behind: contact potential −1.10 eV and work of separation 2.88 J/m², with a bare work function of 3.93 eV for Hf₃Si₂ and Si–Si nearest across (its joined cell's furthest atom, of Pt, moved 0.37 Å)", "in the same DFT with Hf₃Si₂ ending in Si, Hf at 0.3 Å, Hf at 1.4 Å, Si at 1.8 Å, which ranks 1.02 J/m² behind: contact potential −0.86 eV and work of separation 2.49 J/m², with a bare work function of 4.17 eV for Hf₃Si₂ and Si–Si nearest across (its joined cell's furthest atom, of Si, moved 1.59 Å; less sure, for a rearranged joined cell and the start of a reaction or of mixing)"], "bonding": "shortest distance across 2.35 Å (Si–Si, the film's atom first); contacts within 1.17 times their covalent radii and 0.7 Å of both atoms' shortest: Si–Si 6.4 per nm² at 2.35–2.56 Å, Hf–Si 18.0 per nm² at 2.63–3.20 Å, Hf–Pt 11.6 per nm² at 2.72–3.30 Å", "structure": {"cell_A": [[0.0, 6.942, 0.0], [-11.221, 0.0, 0.0], [0.0, 0.0, 38.4]], "symbols": "Si Si Pt Pt Pt Pt Si Si Si Si Pt Pt Pt Pt Si Si Si Si Pt Pt Pt Pt Si Si Si Si Pt Pt Pt Pt Si Si Si Si Pt Pt Pt Pt Si Si Si Si Pt Pt Pt Pt Si Si Si Si Pt Pt Pt Pt Si Si Si Si Pt Pt Pt Pt Si Si Si Hf Hf Si Hf Si Hf Hf Si Hf Si Hf Hf Si Hf Si Hf Hf Si Hf Si Hf Hf Si Hf Si Hf Hf Si Hf Si Hf Hf Si Hf Si Hf Hf Si Hf Si Hf Hf Si Hf Si Hf Hf Si Hf Si Hf Hf Si Hf Si Hf Hf Si Hf", "substrate_atoms": 64, "positions_from_the_learned_potential_A": [[-0.97, 3.05, 6.66], [-1.84, 6.52, 6.66], [-2.81, 1.65, 7.47], [-0.0, 5.12, 7.48], [-2.77, 4.51, 7.71], [-5.66, 1.03, 7.71], [-4.6, 3.09, 8.44], [-3.83, 6.56, 8.44], [-1.03, 4.79, 9.59], [-1.77, 1.32, 9.59], [-2.81, 3.37, 10.46], [-0.0, 6.84, 10.46], [-2.83, 6.26, 10.72], [-5.59, 2.78, 10.72], [-4.62, 4.84, 11.6], [-3.8, 1.37, 11.6], [-0.95, 6.56, 12.7], [-1.73, 3.06, 12.66], [-2.76, 5.14, 13.45], [-0.03, 1.65, 13.73], [-2.8, 1.09, 13.74], [-5.61, 4.62, 13.69], [-4.57, 6.63, 14.59], [-3.75, 3.18, 14.61], [-0.94, 1.33, 16.0], [-1.76, 4.74, 15.76], [-2.77, 6.78, 16.34], [-0.03, 3.42, 16.86], [-2.86, 2.7, 16.79], [-5.6, 6.34, 16.73], [-4.87, 1.67, 17.65], [-3.81, 6.39, 18.48], [-6.58, 3.05, 6.66], [-7.45, 6.52, 6.66], [-8.42, 1.65, 7.47], [-5.61, 5.12, 7.48], [-8.38, 4.51, 7.71], [-0.05, 1.03, 7.71], [-10.21, 3.09, 8.44], [-9.44, 6.56, 8.44], [-6.64, 4.79, 9.59], [-7.38, 1.32, 9.59], [-8.42, 3.37, 10.46], [-5.61, 6.84, 10.46], [-8.44, 6.26, 10.72], [-11.2, 2.78, 10.72], [-10.23, 4.84, 11.6], [-9.41, 1.37, 11.6], [-6.64, 6.58, 12.64], [-7.45, 3.06, 12.66], [-8.44, 5.11, 13.44], [-5.62, 1.72, 13.47], [-8.47, 1.05, 13.76], [-11.22, 4.55, 13.94], [-10.3, 6.58, 14.85], [-9.42, 3.13, 14.71], [-6.61, 1.33, 15.65], [-7.52, 4.81, 15.7], [-8.46, 6.89, 16.39], [-5.6, 3.44, 16.18], [-8.27, 2.8, 16.81], [-11.21, 6.31, 17.21], [-9.96, 1.47, 17.79], [-7.5, 6.4, 18.52], [-9.43, 1.59, 31.74], [-0.08, 6.68, 31.33], [-0.08, 3.06, 30.43], [-9.43, 5.16, 30.12], [-9.43, 0.83, 29.16], [-9.43, 3.44, 28.37], [-0.08, 5.5, 28.01], [-0.08, 2.06, 26.94], [-9.43, 6.91, 26.61], [-9.43, 4.3, 25.74], [-9.43, 1.69, 24.88], [-0.08, 6.57, 24.54], [-0.07, 3.09, 23.46], [-9.44, 5.16, 23.14], [-9.43, 0.84, 22.3], [-9.41, 3.43, 21.36], [-0.07, 5.49, 21.1], [-0.1, 2.1, 20.01], [-9.51, 0.03, 19.81], [-9.43, 4.42, 18.7], [-1.95, 1.59, 31.74], [-3.82, 6.68, 31.33], [-3.82, 3.06, 30.43], [-1.95, 5.16, 30.12], [-1.95, 0.83, 29.16], [-1.95, 3.44, 28.37], [-3.82, 5.5, 28.01], [-3.82, 2.06, 26.94], [-1.95, 6.91, 26.61], [-1.95, 4.3, 25.74], [-1.95, 1.69, 24.88], [-3.82, 6.57, 24.54], [-3.82, 3.09, 23.46], [-1.94, 5.16, 23.14], [-1.95, 0.84, 22.3], [-1.95, 3.46, 21.37], [-3.81, 5.48, 21.11], [-3.77, 1.96, 20.03], [-1.85, 0.02, 19.75], [-1.89, 4.44, 18.7], [-5.69, 1.59, 31.74], [-7.56, 6.68, 31.33], [-7.56, 3.06, 30.43], [-5.69, 5.16, 30.12], [-5.69, 0.83, 29.16], [-5.69, 3.44, 28.37], [-7.56, 5.5, 28.01], [-7.56, 2.06, 26.94], [-5.69, 6.91, 26.61], [-5.69, 4.3, 25.74], [-5.69, 1.69, 24.88], [-7.56, 6.57, 24.54], [-7.56, 3.1, 23.46], [-5.69, 5.14, 23.14], [-5.7, 0.84, 22.33], [-5.7, 3.4, 21.38], [-7.57, 5.47, 21.13], [-7.58, 1.98, 19.93], [-5.69, 0.02, 19.89], [-5.7, 4.26, 18.75]], "relaxed_positions_A": [[-0.97, 3.05, 6.66], [-1.84, 6.52, 6.66], [-2.81, 1.65, 7.47], [-0.0, 5.12, 7.48], [-2.77, 4.51, 7.71], [-5.66, 1.03, 7.71], [-4.6, 3.09, 8.44], [-3.83, 6.56, 8.44], [-1.03, 4.79, 9.59], [-1.77, 1.32, 9.59], [-2.81, 3.37, 10.46], [-0.0, 6.84, 10.46], [-2.83, 6.26, 10.72], [-5.59, 2.78, 10.72], [-4.62, 4.84, 11.6], [-3.8, 1.37, 11.6], [-0.96, 6.58, 12.7], [-1.76, 3.08, 12.67], [-2.74, 5.14, 13.48], [-0.06, 1.67, 13.69], [-2.81, 1.1, 13.76], [-5.59, 4.64, 13.69], [-4.6, 6.65, 14.6], [-3.76, 3.18, 14.64], [-1.01, 1.37, 16.0], [-1.8, 4.77, 15.81], [-2.79, 6.81, 16.37], [-0.02, 3.45, 16.76], [-2.89, 2.76, 16.87], [-5.61, 6.39, 16.75], [-4.88, 1.68, 17.68], [-3.85, 6.4, 18.51], [-6.58, 3.05, 6.66], [-7.45, 6.52, 6.66], [-8.42, 1.65, 7.47], [-5.61, 5.12, 7.48], [-8.38, 4.51, 7.71], [-0.05, 1.03, 7.71], [-10.21, 3.09, 8.44], [-9.44, 6.56, 8.44], [-6.64, 4.79, 9.59], [-7.38, 1.32, 9.59], [-8.42, 3.37, 10.46], [-5.61, 6.84, 10.46], [-8.44, 6.26, 10.72], [-11.2, 2.78, 10.72], [-10.23, 4.84, 11.6], [-9.41, 1.37, 11.6], [-6.65, 6.6, 12.65], [-7.47, 3.09, 12.66], [-8.43, 5.13, 13.46], [-5.65, 1.74, 13.44], [-8.52, 1.1, 13.79], [-11.21, 4.58, 13.92], [-10.31, 6.6, 14.89], [-9.44, 3.17, 14.76], [-6.62, 1.37, 15.64], [-7.49, 4.86, 15.76], [-8.45, 6.93, 16.42], [-5.6, 3.46, 16.19], [-8.26, 2.87, 16.84], [-11.22, 6.37, 17.2], [-9.94, 1.52, 17.81], [-7.49, 6.42, 18.55], [-9.44, 1.64, 31.81], [-0.09, 6.74, 31.4], [-0.09, 3.11, 30.5], [-9.44, 5.21, 30.19], [-9.44, 0.88, 29.23], [-9.44, 3.5, 28.44], [-0.09, 5.55, 28.08], [-0.09, 2.11, 27.01], [-9.44, 6.96, 26.67], [-9.44, 4.35, 25.81], [-9.44, 1.75, 24.95], [-0.09, 6.62, 24.61], [-0.08, 3.15, 23.49], [-9.44, 5.21, 23.19], [-9.45, 0.89, 22.35], [-9.44, 3.47, 21.39], [-0.09, 5.54, 21.1], [-0.1, 2.09, 20.01], [-9.47, 0.06, 19.86], [-9.47, 4.45, 18.7], [-1.96, 1.64, 31.81], [-3.83, 6.74, 31.4], [-3.83, 3.11, 30.5], [-1.96, 5.21, 30.19], [-1.96, 0.88, 29.23], [-1.96, 3.5, 28.44], [-3.83, 5.55, 28.08], [-3.83, 2.11, 27.01], [-1.96, 6.96, 26.67], [-1.96, 4.35, 25.81], [-1.96, 1.75, 24.95], [-3.83, 6.62, 24.61], [-3.81, 3.15, 23.5], [-1.95, 5.22, 23.19], [-1.93, 0.89, 22.35], [-1.95, 3.51, 21.4], [-3.83, 5.52, 21.16], [-3.78, 2.02, 20.05], [-1.91, 0.06, 19.81], [-1.88, 4.48, 18.72], [-5.7, 1.64, 31.81], [-7.57, 6.74, 31.4], [-7.57, 3.11, 30.5], [-5.7, 5.21, 30.19], [-5.7, 0.88, 29.23], [-5.7, 3.5, 28.44], [-7.57, 5.55, 28.08], [-7.57, 2.11, 27.01], [-5.7, 6.96, 26.67], [-5.7, 4.35, 25.81], [-5.7, 1.75, 24.95], [-7.57, 6.62, 24.61], [-7.58, 3.15, 23.51], [-5.69, 5.2, 23.2], [-5.71, 0.89, 22.38], [-5.71, 3.45, 21.42], [-7.57, 5.5, 21.18], [-7.62, 2.03, 19.96], [-5.71, 0.07, 19.96], [-5.68, 4.29, 18.78]], "largest_force_eV_per_A": 0.039}, "notes_on_the_results": {"warnings": ["The joined cell has rearranged, moving an atom of Si in PtSi by 2.5 Å, and another search could end elsewhere.", "The crystals have begun to react or mix, and the values include that. These atoms have lost at least half of their shortest bonds to their own crystal, and are bonded to the other: 2 Si of PtSi (from Pt to Si)."]}, "run_times": ["structure search with the learned potential PET-MAD and D3 (124 atoms): 280 s on 16 vCPUs (Intel Xeon).", "r²SCAN+rVV10 relaxation of a slab in our DFT code, 7 runs (60 to 124 atoms): 64 to 500 s each on 16 vCPUs (AMD EPYC, Intel Xeon).", "r²SCAN+rVV10 single point of a slab in our DFT code, 7 runs (60 to 124 atoms): 49 to 535 s each on 16 vCPUs (AMD EPYC, Intel Xeon)."]}